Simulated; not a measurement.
{"formula": "YNiP", "space_group": "P6_3/mmc", "property": "orbital make-up of the electronic states", "method": {"name": "r²SCAN, with Löwdin's projections of the states", "program": "our DFT code", "known_error": "In our tests on 61 crystals, our DFT code and VASP agreed within 0.05 eV on a centre and 1 point on a share nine times in ten, but another choice of orbitals often changes a share by 10 to 60% of itself, and typically moves a centre by 0.1 eV, or by 0.3 for an early metal's d and 0.7 for a metal's p."}, "notes": ["Our DFT code projects the states on free atoms' orbitals, made orthogonal by Löwdin's method, and our own script averages over energy, so counts and shares are approximate.", "A shell's centre is the mean energy of the middle 80% of its filled states, over all its element's atoms, and its marks are the means around their 10% and 90% points. Its count includes its share of the bonds, so a formally empty shell has one too.", "Energies are from the Fermi level, and states are counted down to −12 eV, or −17 for Y 4d and P 3p. A shell may have gaps between its marks, so its centre is a mean and needn't be a level. Weight in a distant band can pull a mark far out, and the centre too.", "Densities of states are of both spins, and are converged to about 5%, except beside narrow peaks and in dips. Those at the Fermi level are averaged over about 0.1 eV, so beside a steep edge they take in its tail.", "The rest of the states lies in shells that aren't named, such as most elements' outer s, or in no orbital, as between the atoms. Most metals' empty p shells aren't projected on, so their neighbours' counts and shares take in part of that weight.", "The d shell of Y is wide enough to take in part of the neighbours' states, so its weight in the filled states and at the Fermi level can be too high.", "The remaining notes are on the crystal's structure and ground state.", "A crystal with this formula and space group has been made, but this one began from another, predicted structure, and needn't have the same arrangement of atoms."], "values": {"filled_shells": {"Y 4d": {"electrons_per_atom": 2.1, "centre_eV": -2.93, "lower_mark_eV": null, "upper_mark_eV": -0.4}, "Ni 3d": {"electrons_per_atom": 8.9, "centre_eV": -2.13, "lower_mark_eV": -4.1, "upper_mark_eV": -1.0}, "P 3p": {"electrons_per_atom": 4.0, "centre_eV": -4.01, "lower_mark_eV": -5.7, "upper_mark_eV": -1.1}}, "states_at_the_fermi_level_per_eV_per_atom": 0.53, "mean_states_per_eV_per_atom_in_ranges_from_the_fermi_level": {"−1.5 to 0 eV": 0.76, "−0.3 to 0 eV": 0.42, "0 to 0.3 eV": 0.51, "0 to 1.5 eV": 0.4}, "shares_at_the_fermi_level_percent": {"Y 4d": 55, "Ni 3d": 21, "P 3p": 11, "the rest": 14}, "states_at_the_fermi_level_per_eV_per_atom_of_its_element": {"Y 4d": 0.86, "Ni 3d": 0.33, "P 3p": 0.17}}, "structure": {"cell": {"a": 3.862, "c": 7.81}, "sites": [["Y", "2a", 0, 0, 0], ["Ni", "2c", "1/3", "2/3", 0.25], ["P", "2d", "1/3", "2/3", 0.75]], "relaxed_in": "r²SCAN", "starting_structure": "a calculated one from the Alexandria database"}, "ground_state": {"method": "r²SCAN", "program": "our DFT code", "energy_above_hull_meV_per_atom": 0, "magnetic_order": "none"}, "notes_on_the_results": {"notes": ["Part of Y 4d lies far down, among the s bands, which pull its lower mark down to −8.6 eV, so that isn't given as a value.", "Within 1.5 eV of the Fermi level the density of states, per eV and atom and averaged over about 0.1 eV, is highest (1.30) at the lower end of that range. Within 1.5 eV of the Fermi level it is lowest (0.19) at the upper end of that range."]}, "run_times": {"this_property": ["Our DFT code, r²SCAN single point with density of states (6 atoms, 605 k-points, 3,600-point k-mesh for the density of states): 20 s on 4 vCPUs (AMD EPYC)."]}}